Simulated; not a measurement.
{"title": "Selective deposition: binding and first reactions of MoCl₅ [molybdenum pentachloride] on Si₀.₅Ge₀.₅(100), with OH on each dimer's Si and H on its Ge, on alternate sides of the row", "notation": "A star marks what is bound to the surface.", "series": [{"series": "Selective deposition: MoCl₅ [molybdenum pentachloride] on each surface", "what_changes": "the surface"}, {"series": "Selective deposition: each precursor on Si₀.₅Ge₀.₅(100), with OH on each dimer's Si and H on its Ge, on alternate sides of the row", "what_changes": "the precursor"}], "method": {"slab": "The slab was cut from the bulk crystal, with 7 atomic layers and an H-capped back. The lowest 2 layers and their H are held. The best arrangements from annealing with the learned potential PET-MAD-S were at most 0.01 eV lower in DFT. For this record DFT relaxed all but the 32 held atoms of the slab's 84 (Ge₂₈Si₂₈H₂₄O₄), in a periodic cell of 11.07 by 11.07 Å at 90° (1.22 nm²) that is 30 Å high.", "dft": "Plane-wave PAW DFT, with a cutoff of 540 eV (around which the plane waves fade out), a 2×2 mesh of k-points shifted from Γ by 0.5 and 0.5 of a step, Gaussian smearing of 0.01 eV and a dipole correction. Each gas is one molecule in a box, at the same cutoff. Structures were converged on r²SCAN+rVV10's own forces, to 0.03 eV/Å unless a doubt says otherwise, by our optimiser, in which a learned potential only chooses the next point. Each energy is then a single point with a search for lower electronic states, magnetic ones included. The values in HSE06-D3(BJ), optB88-vdW and rev-vdW-DF2 are such single points on r²SCAN+rVV10's structures, and not those methods' own minima or saddles. ωB97M-V was run only where r²SCAN+rVV10 gives the slab a gap of over 1.2 eV in all the states concerned.", "search_for_poses": "Poses of the whole molecule were proposed by the learned potential PET-MAD-S 1.6.0 and another learned potential, from 208 starts and by brief heating. DFT relaxed 6 of the lowest. The bound state is the lowest that stayed whole, of those and of the reactions' own starts, and a lower one may exist.", "search_for_reactions": "The sorts of reaction were chosen by rule, from the molecule's groups and the face's sites. Each was searched with the potential PET-MAD (PET-MAD-S 1.6, learned from r²SCAN without spin), with D3(BJ) added, from many docked starts at a few sites of each kind and from the lowest poses, by climbing from half-made bonds and by driving them. A second search with a learned potential proposed further paths. DFT followed the likeliest paths of the likeliest sorts, going by their tops and by how firmly their products are held. A product is its own path's, where one was joined, and a lower one may lie at another site. A saddle has a negative curvature in DFT, and was followed down on both sides unless its outcome says otherwise. No barrier was searched for between the gas, the bound state and a path's own start. A lower path, or another reaction altogether, may exist.", "warnings": "The optimiser's points go through the program's interface for dynamics, which can warn of a trajectory's energy whenever the search jumps to an unrelated structure. A real change of electronic state at a given structure shows against its single point, and is then listed as a doubt.", "states": "All of these are r²SCAN+rVV10's, unless a key names another method. An atom's number is its place in the cell, and a bonded neighbour is any atom within about 1.3 times the sum of the covalent radii, which at a saddle can be a mere contact. Energies count from the surface before the step, with any arriving gas far away. An imaginary wavenumber is from DFT's curvature along a direction that the optimiser's model gave, so its size is a lower limit. Bader's charges are left out where their basins were doubtful, and on a slab with covalent bonds between like atoms, where their signs can mislead. Löwdin's are on another scale, and are too positive by the electrons that their orbitals miss, as their mean shows. Atoms' moments are Hirshfeld's. A slab's gap and edges are those of the whole thin slab at its k-points, surface states and underside included, so they aren't the material's own. Those points omit Γ, so they can overstate even the slab's gap, and serve only to compare states. Where a molecule has no bound empty level, its LUMO is a state of its box. The dipole is the whole cell's, and is positive where its positive end is on top. Lists of vibrations hold the other atoms still, and so can give a smaller imaginary one. Positions are those of the molecule and the atoms that hold it, with the vacuum along +z."}, "known_errors": ["This method's transition states missed our check against measurements: r²SCAN+rVV10 put 18 of 19, mostly of small molecules on silicon and metals, lower against the gas than experiments do, and was off by 0.38 eV on average (76% of their mean size, or 3.7 decades in a rate at 250 °C), and rev-vdW-DF2 by 0.30 eV (59%). A second check judged r²SCAN+rVV10's mean errors by pass marks that we fixed beforehand. Its measurements are mostly of small molecules, and its desorptions mostly of weakly bound ones, near 200 K. The 55 free-energy barriers to desorption from metals were 22% off, mostly too high, which passes, but is no better than guessing one value for all (rev-vdW-DF2 was 30% off, mostly too low, and misses). Without Au and Ag r²SCAN+rVV10's error is 32%, which would miss. The 31 on bare oxides and graphite were 18% off, which passes (rev-vdW-DF2 was 29% off, and misses). The 20 prefactors of desorption were 1.5 decades off, mostly too high, which only just passes, but is no better than guessing one value for all. The 16 free-energy barriers to a first reaction on metals were 26% off, mostly too low, which misses (rev-vdW-DF2 was 26% off, mostly too low, and misses). The 14 free-energy barriers to a layer's decomposition on metals were 51% off, mostly too high, which misses, and is no better than guessing one value for all (rev-vdW-DF2 was 50% off, and misses). The worst was four times too high, in a perfect layer that left its fragments no free site, and 3 more layers gave no value. The 10 chances that a precursor reacts at a collision were 4.2 decades off, too high in 8, which misses, and is no better than guessing one value for all (rev-vdW-DF2 was 4.0 decades off, too high in 8, and misses). About half of those references are our estimates from the dose that saturates a face, whereas the calculation is for its best site. The 12 chances that H₂ or CH₄ reacts at a collision with a metal were 1.6 decades off, too high in 12, which passes (rev-vdW-DF2 was 1.0 decades off, too high in 10, and passes). The 43 full layers' densities were 27% off, which misses. On metals the outcome was right for 42 of 43 molecules that react on heating, and 18 of 27 that leave whole, which misses. Another 5 of its slowest cases hadn't ended. No rate was checked for a precursor of Mo, Ru or Hf, on a native oxide, or for any precursor on a layer.", "In r²SCAN+rVV10, 39 bound states moved by 0.02 eV on average (1% of the binding), and by 0.2 eV at most. The tops of 34 fastest reactions moved by 0.11 eV (11% of the barrier): four were lower by 0.1 to 0.5 eV, and three were higher, the worst by 0.8 and 1.2 eV. Once a slower reaction's top fell by 0.5 eV, which made it the fastest. Both searches share their potentials and their rules for sites, so they can miss the same path.", "Outside the rates, energies are electronic ones, extrapolated to no smearing, with no zero-point, thermal or entropy terms and no spin–orbit coupling. They hold for this slab and coverage, and the slab's size wasn't varied for this case.", "The face is one ideal slab, without steps, defects or impurities other than any that its description names, and it carries one such molecule in each cell.", "These are calculated steps on ideal slabs, and no forecast of whether or where a film grows, even where the methods agree. A rule that we built on such steps called 22 of 50 published cases of selective deposition rightly (44%), where always saying “no selectivity” gets 25."], "doubts": ["The alloy is one random arrangement, with each layer half Ge and every dimer Si–Ge, whereas Ge gathers at a real face."], "binding": {"value": {"quantity": "adsorption energy, which is negative where it binds. With its sign turned it's the barrier to desorption, if none lies in the way of adsorption", "eV": {"r²SCAN+rVV10": -1.66, "HSE06-D3(BJ)": -1.77, "optB88-vdW": -1.69, "rev-vdW-DF2": -1.45}, "agreement": "The slab's 4 methods with dispersion agree on the sign, and span 0.32 eV, or 19% of r²SCAN+rVV10's value."}, "relaxed_poses_above_the_lowest_in_r²SCAN+rVV10_eV": "0.00, 0.00, 0.03, 0.20, 0.22, 0.33. These are the relaxations' own energies, before any search for a lower magnetic state.", "held_by": "1 bond between its Mo and the face's H and 4 hydrogen bonds between its Cl and the face's H", "shortest_distances_Å": {"its Mo to the face's H": 1.96, "its Cl to the face's H": 2.18}, "its_most_stretched_bond": "Mo–Cl, by 5%", "states": {"the surface alone": {"bonded_neighbours_Å": {"Ge56": "H84 1.54, Si48 2.41, Si51 2.46, Ge41 2.44", "H84": "Ge56 1.54"}, "loewdin_charges_e": {"Ge56": 0.0, "H84": -0.03, "mean of all atoms": 0.04}, "gap_eV": {"r²SCAN+rVV10": 1.48, "HSE06-D3(BJ)": 1.89}, "band_edges_from_the_vacuum_eV": {"r²SCAN+rVV10": {"highest_filled": -4.72, "lowest_empty": -3.24}, "HSE06-D3(BJ)": {"highest_filled": -4.98, "lowest_empty": -3.09}}, "dipole_e_Å": 0.23}, "the free molecule": {"bonded_neighbours_Å": {"Mo85": "Cl90 2.22, Cl89 2.24, Cl86 2.24, Cl88 2.31, Cl87 2.31"}, "loewdin_charges_e": {"Mo85": 1.19, "mean of all atoms": 0.04}, "moments_muB": {"molecule": 1.0, "Mo85": 0.79}, "homo_lumo_gap_eV": {"r²SCAN+rVV10": 0.49, "HSE06-D3(BJ)": 1.66}}, "the bound molecule": {"bonded_neighbours_Å": {"Ge56": "H84 1.56, Si48 2.40, Si51 2.45, Ge41 2.43", "H84": "Ge56 1.56, Mo85 1.96", "Mo85": "H84 1.96, Cl90 2.23, Cl89 2.32, Cl86 2.33, Cl88 2.40, Cl87 2.42"}, "loewdin_charges_e": {"Ge56": 0.11, "H84": -0.11, "Mo85": 1.1, "mean of all atoms": 0.04}, "moments_muB": {"cell": 2.0, "Mo85": 1.51}, "gap_eV": {"r²SCAN+rVV10": 0.0, "HSE06-D3(BJ)": 0.0}, "dipole_e_Å": -0.95}}, "vibrations": {"method": "r²SCAN+rVV10, harmonic, with imaginary wavenumbers written as negative", "moving_atoms": "H2Cl5Mo", "zero_point_energy_less_the_reactants_eV": 0.02, "wavenumbers_per_cm": [3378, 1960, 875, 724, 599, 481, 417, 351, 318, 299, 260, 180, 167, 161, 156, 120, 104, 99, 80, 70, 65, 46, 37, 29]}, "positions_Å": "Ge41 4.26 4.14 13.99; Si48 1.42 1.27 13.79; Si51 5.02 0.42 15.17; Ge56 3.29 2.16 15.01; H84 2.55 2.53 16.34; Mo85 2.72 3.02 18.22; Cl86 2.74 5.07 17.10; Cl87 5.13 2.92 18.00; Cl88 0.33 2.96 17.93; Cl89 2.68 0.70 18.27; Cl90 2.68 3.63 20.37"}, "notes_on_the_binding": ["HSE06-D3(BJ)'s values are less sure, since the program warned of the bound molecule (excitonic instability)."], "reactions": [{"sort": "exchange of its Cl with the face's O–H", "equation": "O–H* + MoCl₅ → O–MoCl₄* + HCl", "reacting_bonds": {"where_the_path's_search_began": "at an OH bonded to one Si, with that group's own hydrogen", "bonds_to_form": ["H74–Cl89", "Mo85–O73"], "bonds_to_break": ["O73–H74"], "bonds_free_to_break_or_stay": ["Mo85–Cl89"]}, "outcome": "One saddle was found on the path.", "clusters": "A value “on a cluster” is the slab's in HSE06-D3(BJ), plus the named method's less HSE06-D3(BJ)'s on H4Cl5MoOSi, which is cut from each structure around the reacting atoms, with H on its 3 cut bonds. A gas is its own cluster. Those runs are the DFT code's, all-electron and scalar-relativistic, with the functionals in x2c-TZVPPall with added diffuse functions, and with no counterpoise correction. CCSD(T) is on restricted Hartree–Fock orbitals, with a frozen core and frozen natural orbitals, in x2c-TZVPPall, and MP2 adds the step to x2c-QZVPPall with diffuse functions, without extrapolating. Whatever the cluster leaves out, such as most of a molecule's binding by dispersion, stays the hybrid's. As a test of the cut, the change from r²SCAN+rVV10 to HSE06-D3(BJ) in the reaction energy differs by 0.19 eV between cluster and slab, or 22% of that value.", "values": [{"quantity": "barrier, from the bound molecule to the highest saddle", "eV": {"r²SCAN+rVV10": 0.67, "HSE06-D3(BJ)": 0.65, "optB88-vdW": 0.69, "rev-vdW-DF2": 0.65}, "agreement": "The slab's 4 methods with dispersion span 0.04 eV, or 6% of r²SCAN+rVV10's value."}, {"quantity": "energy of the highest saddle, from the reactants apart", "eV": {"r²SCAN+rVV10": -0.99, "HSE06-D3(BJ)": -1.12, "optB88-vdW": -1.0, "rev-vdW-DF2": -0.8}, "agreement": "The slab's 4 methods with dispersion agree on the sign, and span 0.32 eV, or 32% of r²SCAN+rVV10's value."}, {"quantity": "reaction energy with all the products on the surface, from the reactants apart", "eV": {"r²SCAN+rVV10": -1.23, "CCSD(T) on a cluster": -1.47, "HSE06-D3(BJ)": -1.38, "optB88-vdW": -1.33, "rev-vdW-DF2": -1.13, "ωB97M-V on a cluster": -1.48}, "agreement": "The slab's 4 methods with dispersion agree on the sign, and span 0.25 eV, or 20% of r²SCAN+rVV10's value."}, {"quantity": "reaction energy with the by-product in the gas, from the reactants apart", "eV": {"r²SCAN+rVV10": -0.87, "CCSD(T) on a cluster": -1.17, "HSE06-D3(BJ)": -1.08, "optB88-vdW": -0.95, "rev-vdW-DF2": -0.83, "ωB97M-V on a cluster": -1.18}, "agreement": "The slab's 4 methods with dispersion agree on the sign, and span 0.25 eV, or 29% of r²SCAN+rVV10's value."}, {"quantity": "desorption energy of the by-product, which includes the surface's relaxation afterwards, with no barrier searched for", "eV": {"r²SCAN+rVV10": 0.36, "CCSD(T) on a cluster": 0.3, "HSE06-D3(BJ)": 0.3, "optB88-vdW": 0.37, "rev-vdW-DF2": 0.31, "ωB97M-V on a cluster": 0.3}, "agreement": "The slab's 4 methods with dispersion agree on the sign, and span 0.07 eV, or 19% of r²SCAN+rVV10's value."}], "notes": ["CCSD(T) on a cluster gave no energy for the path's start and the saddle. A closed shell or a doublet on the cluster can't stand for the slab's spin.", "HSE06-D3(BJ)'s values, and those on a cluster that build on them, are less sure, since the program warned of the path's start (excitonic instability, unstable filling).", "ωB97M-V on a cluster gave no energy for the path's start and the saddle. A closed shell or a doublet on the cluster can't stand for the slab's spin."], "states": [{"state": "the path's start", "is": "a minimum", "energy_eV": -1.45, "lengths_Å": {"H74–Cl89": 2.57, "Mo85–O73": 2.2, "O73–H74": 0.97, "Mo85–Cl89": 2.33}, "bonded_neighbours_Å": {"O73": "H74 0.97, Si49 1.71, Mo85 2.20", "H74": "O73 0.97", "Mo85": "O73 2.20, Cl90 2.24, Cl88 2.28, Cl89 2.33, Cl87 2.41, Cl86 2.42", "Cl89": "Mo85 2.33"}, "loewdin_charges_e": {"O73": -0.69, "H74": 0.43, "Mo85": 1.18, "Cl89": -0.34, "mean of all atoms": 0.04}, "moments_muB": {"cell": 1.2, "Mo85": 1.33, "Cl89": 0.11}, "gap_eV": {"r²SCAN+rVV10": 0.01, "HSE06-D3(BJ)": 0.0}, "dipole_e_Å": -0.82}, {"state": "the saddle", "is": "a saddle", "energy_eV": -0.99, "lengths_Å": {"H74–Cl89": 1.43, "Mo85–O73": 2.03, "O73–H74": 1.41, "Mo85–Cl89": 2.59}, "angles_deg": {"O73–H74–Cl89": 143, "Mo85–Cl89–H74": 64, "H74–O73–Mo85": 83, "Cl89–Mo85–O73": 70}, "imaginary_wavenumber_per_cm": 435, "bonded_neighbours_Å": {"O73": "Si49 1.64, Mo85 2.03", "H74": "Cl89 1.43", "Mo85": "O73 2.03, Cl88 2.28, Cl90 2.28, Cl86 2.37, Cl87 2.50, Cl89 2.59", "Cl89": "H74 1.43, Mo85 2.59"}, "loewdin_charges_e": {"O73": -0.72, "H74": 0.28, "Mo85": 1.2, "Cl89": -0.18, "mean of all atoms": 0.04}, "moments_muB": {"cell": 2.0, "Mo85": 1.62}, "gap_eV": {"r²SCAN+rVV10": 0.0, "HSE06-D3(BJ)": 0.0}, "dipole_e_Å": -0.89}, {"state": "the path's end", "is": "a minimum", "energy_eV": -1.23, "lengths_Å": {"H74–Cl89": 1.31, "Mo85–O73": 1.81, "O73–H74": 3.51, "Mo85–Cl89": 2.96}, "bonded_neighbours_Å": {"O73": "Si49 1.67, Mo85 1.81", "H74": "Cl89 1.31", "Mo85": "O73 1.81, Cl86 2.27, Cl90 2.28, Cl88 2.29, Cl87 2.44, Cl89 2.96", "Cl89": "H74 1.31, Mo85 2.96"}, "loewdin_charges_e": {"O73": -0.57, "H74": 0.27, "Mo85": 1.29, "Cl89": -0.15, "mean of all atoms": 0.04}, "moments_muB": {"cell": 1.0, "Mo85": 0.87}, "gap_eV": {"r²SCAN+rVV10": 0.26, "HSE06-D3(BJ)": 0.62}, "dipole_e_Å": -0.46}, {"state": "the surface after the step", "is": "a minimum", "lengths_Å": {"Mo85–O73": 1.79}, "bonded_neighbours_Å": {"O73": "Si49 1.69, Mo85 1.79", "Mo85": "O73 1.79, Cl90 2.25, Cl86 2.27, Cl88 2.30, Cl87 2.40"}, "loewdin_charges_e": {"O73": -0.56, "Mo85": 1.31, "mean of all atoms": 0.04}, "moments_muB": {"cell": 1.0, "Mo85": 0.89}, "gap_eV": {"r²SCAN+rVV10": 0.11, "HSE06-D3(BJ)": 0.42}, "band_edges_from_the_vacuum_eV": {"r²SCAN+rVV10": {"highest_filled": -5.66, "lowest_empty": -5.55}, "HSE06-D3(BJ)": {"highest_filled": -5.77, "lowest_empty": -5.35}}, "dipole_e_Å": -0.43}, {"state": "the leaving gas", "is": "a molecule of HCl", "lengths_Å": {"H74–Cl89": 1.28}, "bonded_neighbours_Å": {"H74": "Cl89 1.28", "Cl89": "H74 1.28"}, "loewdin_charges_e": {"H74": 0.28, "Cl89": -0.19, "mean of all atoms": 0.05}, "homo_lumo_gap_eV": {"r²SCAN+rVV10": 7.77, "HSE06-D3(BJ)": 8.29}}], "vibrations_at_its_top": {"method": "r²SCAN+rVV10, harmonic, with imaginary wavenumbers written as negative", "moving_atoms": "HCl5MoO", "zero_point_energy_less_the_reactants_eV": -0.11, "wavenumbers_per_cm": [1524, 802, 740, 577, 383, 376, 332, 309, 252, 231, 186, 162, 153, 142, 131, 121, 114, 89, 81, 68, 48, 34, 26, -428]}, "positions_Å": {"the saddle": "Si49 6.15 4.99 15.19; O73 5.97 5.25 16.81; H74 6.91 5.66 17.77; Mo85 4.66 6.22 18.03; Cl86 2.82 5.69 16.65; Cl87 5.34 8.06 16.47; Cl88 4.26 4.41 19.34; Cl89 7.06 6.38 19.00; Cl90 3.69 7.85 19.30", "the surface after the step": "Si49 6.12 4.97 15.01; O73 5.78 5.26 16.63; Mo85 5.19 6.09 18.10; Cl86 2.96 6.46 18.36; Cl87 5.35 8.12 16.83; Cl88 5.02 4.15 19.33; Cl90 6.66 6.95 19.57"}}, {"sort": "exchange of its Cl with the face's Ge–H", "equation": "Ge–H* + MoCl₅ → Ge–MoCl₄* + HCl", "outcome": "DFT joined no sound path from the reactants to the product. A proposed top converged to a saddle, which wasn't followed down.", "doubts": ["Some of these results are doubtful; see the notes after them."], "values": [{"quantity": "barrier, from the bound molecule to the highest saddle", "eV": {"r²SCAN+rVV10": 0.84, "HSE06-D3(BJ)": 0.77, "optB88-vdW": 0.9, "rev-vdW-DF2": 0.84}, "agreement": "The slab's 4 methods with dispersion span 0.13 eV, or 15% of r²SCAN+rVV10's value."}, {"quantity": "energy of the highest saddle, from the reactants apart", "eV": {"r²SCAN+rVV10": -0.82, "HSE06-D3(BJ)": -1.0, "optB88-vdW": -0.79, "rev-vdW-DF2": -0.61}, "agreement": "The slab's 4 methods with dispersion agree on the sign, and span 0.39 eV, or 48% of r²SCAN+rVV10's value."}, {"quantity": "reaction energy with the by-product in the gas, from the reactants apart", "eV": {"r²SCAN+rVV10": -1.16, "HSE06-D3(BJ)": -1.43, "optB88-vdW": -1.16, "rev-vdW-DF2": -1.0}, "agreement": "The slab's 4 methods with dispersion agree on the sign, and span 0.43 eV, or 37% of r²SCAN+rVV10's value."}], "states": [{"state": "the saddle", "lengths_Å": {"H75–Cl87": 1.42, "Mo85–Ge50": 2.74, "Ge50–H75": 2.05, "Mo85–Cl87": 2.69}, "imaginary_wavenumber_per_cm": 111, "bonded_neighbours_Å": {"Ge50": "Si42 2.41, Si47 2.44, Si53 2.47, Mo85 2.74", "H75": "Cl87 1.42, Mo85 2.12", "Mo85": "H75 2.12, Cl89 2.28, Cl88 2.30, Cl90 2.33, Cl86 2.47, Cl87 2.69, Ge50 2.74", "Cl87": "H75 1.42, Mo85 2.69"}, "loewdin_charges_e": {"Ge50": -0.2, "H75": 0.15, "Mo85": 1.0, "Cl87": -0.16, "mean of all atoms": 0.04}, "moments_muB": {"cell": 2.0, "Mo85": 1.66, "Cl88": 0.11}, "gap_eV": {"r²SCAN+rVV10": 0.0, "HSE06-D3(BJ)": 0.0}, "dipole_e_Å": -0.77}, {"state": "the surface after the step", "is": "a minimum", "lengths_Å": {"Mo85–Ge56": 2.53}, "bonded_neighbours_Å": {"Ge56": "Si48 2.41, Si51 2.45, Ge41 2.48, Mo85 2.53", "Mo85": "Cl88 2.25, Cl86 2.28, Cl90 2.39, Cl89 2.44, Ge56 2.53"}, "loewdin_charges_e": {"Ge56": -0.16, "Mo85": 0.97, "mean of all atoms": 0.04}, "moments_muB": {"cell": 2.0, "Mo85": 1.61, "Cl90": 0.11}, "gap_eV": {"r²SCAN+rVV10": 0.0, "HSE06-D3(BJ)": 0.0}, "dipole_e_Å": -0.76}], "notes_on_the_results": {"doubts": ["Its saddle is DFT's version of a proposed path's top, and wasn't joined to the reactants and the product, so a higher one may lie on the way."]}}, {"sort": "scission of its Mo–Cl bond", "equation": "MoCl₅ → MoCl₄* + Cl*, opening one of the face's Si–Ge bonds", "reacting_bonds": {"where_the_path's_search_began": "with the molecule's Mo brought to a GeH bonded to one Ge and two Si, and its Cl to a Si atom bonded to two Ge, one O and one Si, across the bond between those", "bonds_to_form": ["Mo85–Ge56", "Cl89–Si51"], "bonds_to_break": ["Mo85–Cl89", "Ge56–Si51"]}, "outcome": "One saddle was found on the path. The product has a lower form, which a learned potential found and DFT relaxed, and the way to it wasn't calculated. The reaction energy is that form's.", "values": [{"quantity": "barrier, from the bound molecule to the highest saddle", "eV": {"r²SCAN+rVV10": 1.06, "HSE06-D3(BJ)": 0.87, "optB88-vdW": 1.12, "rev-vdW-DF2": 1.09}, "agreement": "The slab's 4 methods with dispersion span 0.25 eV, or 24% of r²SCAN+rVV10's value."}, {"quantity": "energy of the highest saddle, from the reactants apart", "eV": {"r²SCAN+rVV10": -0.6, "HSE06-D3(BJ)": -0.91, "optB88-vdW": -0.58, "rev-vdW-DF2": -0.37}, "agreement": "The slab's 4 methods with dispersion agree on the sign, and span 0.54 eV, or 90% of r²SCAN+rVV10's value."}, {"quantity": "reaction energy with all the products on the surface, from the reactants apart", "eV": {"r²SCAN+rVV10": -1.99, "HSE06-D3(BJ)": -2.32, "optB88-vdW": -1.98, "rev-vdW-DF2": -1.79}, "agreement": "The slab's 4 methods with dispersion agree on the sign, and span 0.53 eV, or 27% of r²SCAN+rVV10's value."}], "notes": ["HSE06-D3(BJ)'s values are less sure, since the program warned of the path's start and the saddle (excitonic instability, dispersion reference change)."], "states": [{"state": "the saddle", "is": "a saddle", "energy_eV": -0.6, "lengths_Å": {"Mo85–Ge56": 3.03, "Cl89–Si51": 2.36, "Mo85–Cl89": 2.62, "Ge56–Si51": 3.1}, "angles_deg": {"Cl89–Mo85–Ge56": 69, "Si51–Ge56–Mo85": 85, "Mo85–Cl89–Si51": 113, "Ge56–Si51–Cl89": 71}, "imaginary_wavenumber_per_cm": 81, "bonded_neighbours_Å": {"Si51": "O76 1.64, Cl89 2.36, Ge44 2.39, Si43 2.43", "Ge56": "H84 1.63, Si48 2.37, Ge41 2.44, Mo85 3.03", "Mo85": "H84 1.92, Cl90 2.25, Cl88 2.31, Cl86 2.34, Cl87 2.34, Cl89 2.62, Ge56 3.03", "Cl89": "Si51 2.36, Mo85 2.62"}, "loewdin_charges_e": {"Si51": 0.8, "Ge56": 0.09, "Mo85": 1.06, "Cl89": -0.25, "mean of all atoms": 0.04}, "moments_muB": {"cell": 1.0, "Mo85": 1.54, "Ge56": -0.33, "Cl86": 0.15}, "gap_eV": {"r²SCAN+rVV10": 0.2, "HSE06-D3(BJ)": 0.7}, "dipole_e_Å": -0.59, "other_bonds_since_the_reactants": "H84–Mo85 formed"}, {"state": "the settled product", "bonded_neighbours_Å": {"Si51": "O76 1.64, Cl89 2.13, Si43 2.33, Ge44 2.36", "Ge56": "H84 1.82, Si48 2.42, Ge41 2.45, Mo85 2.61, Cl89 2.74", "Mo85": "H84 1.77, O79 2.23, Cl90 2.30, Cl88 2.33, Cl87 2.33, Cl86 2.37, Ge56 2.61", "Cl89": "Si51 2.13, Ge56 2.74"}, "loewdin_charges_e": {"Si51": 0.89, "Ge56": 0.17, "Mo85": 1.03, "Cl89": -0.15, "mean of all atoms": 0.04}, "moments_muB": {"cell": 1.0, "Mo85": 0.86}, "gap_eV": {"r²SCAN+rVV10": 0.42, "HSE06-D3(BJ)": 1.12}, "dipole_e_Å": -0.69}]}], "other_sorts_that_were_searched": [{"sort": "a swap of its Cl for the hydrogen of the face's Ge–H", "equation": "Ge–H* + MoCl₅ → Ge–Cl* + MoHCl₄", "outcome": "The potential ranked it behind those above, so DFT didn't follow it."}], "rates": {"about": "Rates are by transition-state theory, from each named method's energies on r²SCAN+rVV10's structures, with a value for each temperature. The spread is the range of the methods' logarithms. rev-vdW-DF2 and optB88-vdW are close kin, so their agreement shows little. Gases are ideal, with their translation, rigid rotation, symmetry number and spin. Calculated vibrations are r²SCAN+rVV10's harmonic ones, of the whole molecule and of the surface's light atoms that it engages. A small imaginary one counts as real, and any under 50 cm⁻¹ is raised to that. Estimated vibrations come from a rule of ours, which turns a gas's rigid motions into soft vibrations and is fitted to calculated ones, so their prefactors are only typical ones. On 919 calculated states, most of them outside that fit, it misses the free energy's thermal part by 12% on average (about 13-fold in a rate at 280 °C), and by far more with bulky ligands, so it's shifted to match a like calculated state where there is one. Every site is taken to cover 0.2 nm², to match the calculated one, to ignore its neighbours and to trap each molecule that strikes it while it's empty. Desorption follows from that by detailed balance. “At once” marks a constant over kT/h, about 10¹³ s⁻¹, where this theory fails and no spread is given. A reaction's rate is how fast an unreacted site is converted for good, if that were its only reaction. A product can fall back until its by-product leaves, or until a further step uses it up, which is assumed to take a second. Only the time that a site spends unreacted is counted, so a rate can exceed that step's. The rate includes the wait for a molecule, so it can't exceed the collisions, and methods that all reach that limit may still differ on the barrier. Tunnelling, other conformers and a weakly bound molecule's free gliding are left out, so the spread isn't the whole error. These are single steps on an ideal face, and not rates of growth.", "celsius": [150, 250, 350, 450], "gas_pressure_Pa": 10, "log10_collisions_with_a_site_per_second": [4.2, 4.1, 4.1, 4.1], "the_whole_molecule": {"vibrations": "calculated", "entropy_of_adsorption_J_per_mol_K_at_250_C_and_1_bar": -180, "desorption": {"log10_prefactor_per_second_at_250_C": 17.3, "arrhenius_activation_energy_eV_at_250_C": {"r²SCAN+rVV10": 1.56, "rev-vdW-DF2": 1.36, "optB88-vdW": 1.59, "HSE06-D3(BJ)": 1.67}, "log10_rate_constant_per_second": {"r²SCAN+rVV10": [-1.3, 2.3, 4.7, 6.4], "rev-vdW-DF2": [1.2, 4.3, 6.4, 7.8], "optB88-vdW": [-1.7, 2.0, 4.4, 6.2], "HSE06-D3(BJ)": [-2.6, 1.2, 3.8, 5.6], "spread": [3.8, 3.1, 2.6, 2.2]}}, "log10_share_of_sites_taken_if_it_did_not_react": {"r²SCAN+rVV10": [0.0, 0.0, -0.7, -2.3], "rev-vdW-DF2": [0.0, -0.4, -2.3, -3.8], "optB88-vdW": [0.0, 0.0, -0.5, -2.1], "HSE06-D3(BJ)": [0.0, 0.0, -0.2, -1.6], "spread": [0.0, 0.4, 2.1, 2.2]}}, "reactions": [{"equation": "O–H* + MoCl₅ → O–MoCl₄* + HCl", "vibrations": "calculated", "over_its_transition_state_from_the_bound_molecule": {"log10_prefactor_per_second_at_250_C": 12.3, "arrhenius_activation_energy_eV_at_250_C": {"r²SCAN+rVV10": 0.55, "rev-vdW-DF2": 0.53, "optB88-vdW": 0.57, "HSE06-D3(BJ)": 0.53}, "log10_rate_constant_per_second": {"r²SCAN+rVV10": [5.7, 7.0, 7.8, 8.5], "rev-vdW-DF2": [6.0, 7.2, 8.0, 8.6], "optB88-vdW": [5.5, 6.8, 7.7, 8.3], "HSE06-D3(BJ)": [6.0, 7.2, 8.0, 8.6], "spread": [0.5, 0.4, 0.3, 0.3]}}, "log10_reverse_rate_constant_per_second": {"r²SCAN+rVV10": [10.2, 10.6, 10.9, 11.1], "rev-vdW-DF2": [9.1, 9.7, 10.1, 10.5], "optB88-vdW": [9.2, 9.8, 10.2, 10.5], "HSE06-D3(BJ)": [10.0, 10.5, 10.8, 11.0], "spread": [1.1, 0.9, 0.8, 0.6]}, "desorption_of_its_by_product": {"log10_prefactor_per_second_at_250_C": 15.5, "arrhenius_activation_energy_eV_at_250_C": {"r²SCAN+rVV10": 0.28, "optB88-vdW": 0.29}, "log10_rate_constant_per_second": {"r²SCAN+rVV10": [12.2, 12.9, "at once", "at once"], "rev-vdW-DF2": [12.8, "at once", "at once", "at once"], "optB88-vdW": [12.0, 12.7, "at once", "at once"], "HSE06-D3(BJ)": [12.9, "at once", "at once", "at once"], "spread": [0.9, null, null, null]}}, "log10_chance_that_a_colliding_molecule_reacts_before_it_leaves": {"r²SCAN+rVV10": [0.0, 0.0, 0.0, 0.0], "rev-vdW-DF2": [0.0, 0.0, 0.0, -0.1], "optB88-vdW": [0.0, 0.0, 0.0, 0.0], "HSE06-D3(BJ)": [0.0, 0.0, 0.0, 0.0], "spread": [0.0, 0.0, 0.0, 0.1]}, "log10_rate_per_site_per_second_if_it_were_the_only_reaction": {"r²SCAN+rVV10": [4.2, 4.1, 4.1, 4.1], "rev-vdW-DF2": [4.2, 4.1, 4.1, 4.0], "optB88-vdW": [4.2, 4.1, 4.1, 4.1], "HSE06-D3(BJ)": [4.2, 4.1, 4.1, 4.1], "spread": [0.0, 0.0, 0.0, 0.1]}}, {"equation": "Ge–H* + MoCl₅ → Ge–MoCl₄* + HCl", "vibrations": "calculated and estimated", "over_its_transition_state_from_the_bound_molecule": {"log10_prefactor_per_second_at_250_C": 13.3, "log10_rate_constant_per_second": {"r²SCAN+rVV10": [3.5, 5.4, 6.6, 7.6], "rev-vdW-DF2": [3.5, 5.4, 6.7, 7.6], "optB88-vdW": [2.8, 4.8, 6.2, 7.1], "HSE06-D3(BJ)": [4.3, 6.0, 7.2, 8.1], "spread": [1.5, 1.2, 1.0, 1.0]}}, "log10_rate_per_site_per_second_if_it_were_the_only_reaction": {"r²SCAN+rVV10": [3.4, 4.1, 4.1, 4.0], "rev-vdW-DF2": [3.4, 4.1, 3.9, 3.6], "optB88-vdW": [2.8, 4.1, 4.1, 4.0], "HSE06-D3(BJ)": [4.0, 4.1, 4.1, 4.1], "spread": [1.2, 0.0, 0.2, 0.5]}}, {"equation": "MoCl₅ → MoCl₄* + Cl*, opening one of the face's Si–Ge bonds", "note": "By r²SCAN+rVV10 at 350 °C its product mostly falls back, so its rate rests on the assumed further step, and would be higher if that is quicker.", "vibrations": "calculated and estimated", "over_its_transition_state_from_the_bound_molecule": {"log10_prefactor_per_second_at_250_C": 12.1, "log10_rate_constant_per_second": {"r²SCAN+rVV10": [0.2, 2.5, 4.1, 5.2], "rev-vdW-DF2": [0.0, 2.3, 3.9, 5.0], "optB88-vdW": [-0.4, 2.0, 3.6, 4.8], "HSE06-D3(BJ)": [2.6, 4.4, 5.7, 6.6], "spread": [3.0, 2.4, 2.1, 1.8]}}, "log10_rate_per_site_per_second_if_it_were_the_only_reaction": {"r²SCAN+rVV10": [0.2, 2.5, 2.2, 0.0], "rev-vdW-DF2": [0.0, 1.9, 0.7, -1.4], "optB88-vdW": [-0.4, 2.0, 2.1, 0.0], "HSE06-D3(BJ)": [2.6, 4.0, 3.9, 2.3], "spread": [3.0, 2.1, 3.2, 3.7]}}]}, "run_times": ["placing of the adsorbate's starts, by geometry alone: 2 s on 4 vCPUs (AMD EPYC).", "relaxations with a learned potential, and not DFT, 2 runs (90 atoms): 2 to 35 s each on one shared H100.", "anneals by molecular dynamics, and relaxations with a learned potential, and not DFT, 4 runs (88 to 90 atoms): 40 to 61 s each on one shared H100.", "search for poses with the learned potential PET-MAD-S 1.6.0 and D3 (90 atoms): 1,289 s on 16 vCPUs (AMD EPYC).", "r²SCAN+rVV10 relaxation, with the learned potential PET-MAD choosing the steps, 15 runs (84 to 90 atoms): 53 to 2,080 s each on 16 vCPUs (AMD EPYC, Intel Xeon).", "r²SCAN+rVV10 single point, with a search for lower electronic states, 18 runs (84 to 90 atoms): 100 to 1,595 s each on 16 vCPUs (AMD EPYC, Intel Xeon).", "r²SCAN+rVV10 relaxation of a molecule in the DFT code, with the learned potential PET-MAD choosing the steps, 3 runs (2 to 6 atoms): 21 to 104 s each on 8 vCPUs (AMD EPYC, Intel Xeon).", "r²SCAN+rVV10 single point of a molecule in the DFT code, with a search for lower electronic states, 3 runs (2 to 6 atoms): 20 to 59 s each on 8 vCPUs (AMD EPYC, Intel Xeon).", "search for the step's paths with the learned potential PET-MAD and D3(BJ), 4 runs (90 atoms): 2,445 to 8,029 s each on 16 vCPUs (AMD EPYC, Intel Xeon).", "first guesses at the step's saddles with the learned potential PET-MAD and D3(BJ), 4 runs (90 atoms): 206 to 480 s each on 16 vCPUs (AMD EPYC, Intel Xeon).", "searches for saddles and their ends with a learned potential, and not DFT, 12 runs (90 atoms): 23 to 512 s each on one shared H100.", "turning groups about their bonds, with no energies, 4 runs: 2 to 3 s each on 4 vCPUs (Intel Xeon).", "checks of the proposed structures with the learned potential PET-MAD and D3(BJ), 4 runs (90 atoms): 153 to 250 s each on 8 vCPUs (Intel Xeon).", "r²SCAN+rVV10 search for saddles and their ends in the DFT code, with the learned potential PET-MAD choosing the steps, 3 runs (90 atoms): 5,529 to 21,574 s each on 32 vCPUs (AMD EPYC, Intel Xeon).", "rev-vdW-DF2 single point of a molecule in the DFT code, with a search for lower electronic states, 3 runs (2 to 6 atoms): 31 to 45 s each on 8 vCPUs (AMD EPYC, Intel Xeon).", "optB88-vdW single point of a molecule in the DFT code, with a search for lower electronic states, 3 runs (2 to 6 atoms): 27 to 50 s each on 8 vCPUs (AMD EPYC, Intel Xeon).", "HSE06-D3(BJ) single point of a molecule in the DFT code, with a search for lower electronic states (6 atoms): 16 s on one H200.", "HSE06-D3(BJ) single point of a molecule in the DFT code, with a search for lower electronic states, 2 runs (2 atoms): 23 to 51 s each on 8 vCPUs (Intel Xeon).", "rev-vdW-DF2 single point, with a search for lower electronic states, 5 runs (84 to 90 atoms): 168 to 1,221 s each on 16 vCPUs (AMD EPYC, Intel Xeon).", "optB88-vdW single point, with a search for lower electronic states, 5 runs (84 to 90 atoms): 112 to 488 s each on 16 vCPUs (AMD EPYC, Intel Xeon).", "HSE06-D3(BJ) single point, with a search for lower electronic states, 5 runs (84 to 90 atoms): 436 to 2,145 s each on 16 vCPUs (AMD EPYC, Intel Xeon).", "rev-vdW-DF2 single points on 4 structures in the DFT code, with a search for lower electronic states (90 atoms): 1,859 s on 16 vCPUs (Intel Xeon).", "optB88-vdW single points on 4 structures in the DFT code, with a search for lower electronic states (90 atoms): 516 s on 16 vCPUs (AMD EPYC).", "HSE06-D3(BJ) single points on 4 structures in the DFT code, with a search for lower electronic states (90 atoms): 23,758 s on 16 vCPUs (Intel Xeon).", "search for the lowest product with the learned potential PET-MAD and D3(BJ) (90 atoms): 436 s on 16 vCPUs (AMD EPYC).", "r²SCAN+rVV10 search near a path's top in the DFT code, with the learned potential PET-MAD choosing the steps, 2 runs (90 atoms): 682 to 1,319 s each on 16 vCPUs (AMD EPYC, Intel Xeon).", "rev-vdW-DF2 single points on 3 structures in the DFT code, with a search for lower electronic states (90 atoms): 756 s on 16 vCPUs (AMD EPYC).", "optB88-vdW single points on 3 structures in the DFT code, with a search for lower electronic states (90 atoms): 1,114 s on 16 vCPUs (Intel Xeon).", "HSE06-D3(BJ) single points on 3 structures in the DFT code, with a search for lower electronic states (90 atoms): 3,156 s on 16 vCPUs (AMD EPYC).", "r²SCAN+rVV10 force constants by finite differences in the DFT code, 9 runs (84 to 90 atoms): 363 to 5,150 s each on 16 vCPUs (AMD EPYC, Intel Xeon).", "r²SCAN+rVV10 force constants by finite differences in the DFT code, 2 runs (2 to 6 atoms): 41 to 446 s each on 8 vCPUs (AMD EPYC, Intel Xeon).", "single points of a molecule or a capped cluster in HSE06-D3(BJ), ωB97M-V, r²SCAN+rVV10, in a triple-zeta basis, in the DFT code, 5 runs (2 to 12 atoms): 5 to 81 s each on 8 vCPUs (AMD EPYC, Intel Xeon).", "CCSD(T) of a molecule or a capped cluster in a triple-zeta basis, with MP2 in a quadruple-zeta one, in the DFT code, 2 runs (2 to 6 atoms): 5 to 8 s each on 8 vCPUs (Intel Xeon).", "CCSD(T) of a molecule or a capped cluster in a triple-zeta basis, with MP2 in a quadruple-zeta one, in the DFT code, 3 runs (6 to 12 atoms): 642 to 1,589 s each on 16 vCPUs (AMD EPYC, Intel Xeon)."]}